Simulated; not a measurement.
{"formula": "SmPd2Ge2", "space_group": "I4/mmm", "property": "shifts of the vibrations at Γ with pressure", "method": {"name": "harmonic modes at Γ, from force constants by perturbation theory in r²SCAN, in cells with 2% less and more volume, with the shape and atoms relaxed", "program": "Our DFT code, with our own scripts for the modes and their slopes", "known_error": "In our only test on a metal, Sb, the slope was nearly twice the measured one, while in 14 insulators without moments, half of 62 measured slopes, all under 10 cm⁻¹ per GPa, were met within 0.4."}, "notes": ["A Grüneisen parameter is −d ln ν/d ln V, and a slope is that times the frequency over the bulk modulus, both at zero pressure and 0 K.", "In our tests, two codes' Grüneisen parameters differed by up to 0.15 for lines above 170 cm⁻¹, and mostly by up to 0.4 for those from 90 to 150, and none under 90 was compared. For a line near 90 cm⁻¹ that pressure softens fast, they were −5.9 and −4.4.", "In our tests on 20 non-magnetic metals in r²SCAN, 1.5 times the k-points along each axis changed the highest line's Grüneisen parameter by 3% or less in 18, and by 10 and 14% in the other two.", "The k-points can move a metal's low modes far: in our tests a denser mesh raised one by half in one metal, and made a large imaginary one real in another.", "Our tests of these vibrations against measurement had no crystal with a partly filled 4f shell in the core.", "The remaining notes are on the crystal's structure and ground state.", "Sm is calculated as trivalent, with its 4f electrons held in the core, so their moment and levels are left out. Its PAW file is pslibrary's, regenerated with an added f projector that was set by agreement with VASP."], "caution": "Some of these results are doubtful; see the notes after them.", "values": {"highest_mode_slope_cm-1_per_GPa": 4.9, "highest_mode_gruneisen_parameter": 2.36, "least_gruneisen_parameter_of_modes_from_50_cm-1": 1.85, "modes": [{"frequency_cm-1": 73, "symmetry": "Eg", "allowed_in": "Raman", "gruneisen_parameter": 3.6, "slope_cm-1_per_GPa": 2.2, "kinetic_energy_and_motion": "Pd 64%, Ge 36%"}, {"frequency_cm-1": 101, "symmetry": "Eu", "allowed_in": "infrared", "gruneisen_parameter": 2.9, "slope_cm-1_per_GPa": 2.4, "kinetic_energy_and_motion": "Sm 68%, Pd 27%"}, {"frequency_cm-1": 103, "symmetry": "B1g", "allowed_in": "Raman", "gruneisen_parameter": 2.4, "slope_cm-1_per_GPa": 2.1, "kinetic_energy_and_motion": "Pd 100%"}, {"frequency_cm-1": 110, "symmetry": "A2u", "allowed_in": "infrared", "gruneisen_parameter": 2.6, "slope_cm-1_per_GPa": 2.3, "kinetic_energy_and_motion": "Sm 70%, Ge 16%"}, {"frequency_cm-1": 182, "symmetry": "A2u", "allowed_in": "infrared", "gruneisen_parameter": 1.85, "slope_cm-1_per_GPa": 2.8, "kinetic_energy_and_motion": "Ge 56%, Pd 44%; stretches Pd–Ge"}, {"frequency_cm-1": 199, "symmetry": "Eu", "allowed_in": "infrared", "gruneisen_parameter": 1.88, "slope_cm-1_per_GPa": 3.1, "kinetic_energy_and_motion": "Ge 67%, Pd 31%; stretches Pd–Ge"}, {"frequency_cm-1": 207, "symmetry": "Eg", "allowed_in": "Raman", "gruneisen_parameter": 1.9, "slope_cm-1_per_GPa": 3.3, "kinetic_energy_and_motion": "Ge 64%, Pd 36%; stretches Pd–Ge"}, {"frequency_cm-1": 251, "symmetry": "A1g", "allowed_in": "Raman", "gruneisen_parameter": 2.36, "slope_cm-1_per_GPa": 4.9, "kinetic_energy_and_motion": "Ge 100%; stretches Ge–Ge and Pd–Ge"}], "bulk_modulus_GPa": 120, "percent_change_of_axes_for_1_percent_of_volume": {"a": 0.4, "c": 0.2}}, "structure": {"cell": {"a": 4.276, "c": 10.142}, "sites": [["Sm", "2a", 0, 0, 0], ["Pd", "4d", 0, 0.5, 0.25], ["Ge", "4e", 0, 0, 0.3792]], "relaxed_in": "r²SCAN", "starting_structure": "a calculated one from the Materials Project"}, "ground_state": {"method": "r²SCAN", "program": "our DFT code", "energy_above_hull_meV_per_atom": 0, "magnetic_order_without_4f_moments": "none"}, "notes_on_the_results": {"notes": ["If it's really a metal, free electrons largely hide the infrared lines.", "A separate calculation of its harmonic spectrum, by frozen waves, found no imaginary mode at its own wavevectors.", "The remaining notes are on the crystal's structure and ground state.", "Learned potentials relaxed some other structures of this formula and put them higher, and DFT didn't calculate them, so one may still be lower."]}, "run_times": {"this_property": ["Our DFT code, r²SCAN relaxation in a fixed cell, 5 runs (5 atoms, 972 k-points): from 21 s (1 step) to 31 s (3 steps) on 4 vCPUs (Intel Xeon), summing to 2.1 min.", "Our DFT code, r²SCAN DFPT Γ-point phonons with their ground state, 3 runs (5 atoms, 972 k-points): 61 s to 3.7 min each on 16 vCPUs, summing to 5.8 min.", "Together these used 1.7 vCPU-hours."]}}